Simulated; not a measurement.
{"formula": "Ti2Pt3Si4", "space_group": "Cmce", "property": "electric field gradients and quadrupole couplings", "method": {"name": "r²SCAN", "program": "dft", "known_error": "These runs use's own PAW data, which differ from the ground state's."}, "notes": ["The gradients are for atoms at rest. Vzz is the tensor's principal value of largest size. A coupling is the size of eQVzz/h, for the isotope's tabulated quadrupole moment Q (Stone, IAEA, INDC(NDS)-0833, 2021). A site's number counts its element's sites in the structure's order.", "Spin–orbit coupling is left out, which can move the gradients at and beside Pt. In our tests it moved some heavy elements' by next to nothing, and Bi's in Bi₂Se₃ by over half."], "caution": "Some of these results are doubtful; see the notes after them.", "structure": {"cell": {"a": 5.373, "b": 14.142, "c": 7.007}, "sites": [["Ti", "8f", 0, 0.0893, 0.4052], ["Pt", "4a", 0, 0, 0], ["Pt", "8e", 0.25, 0.2648, 0.25], ["Si", "8e", 0.25, 0.4353, 0.25], ["Si", "8f", 0, 0.1736, 0.0285]], "relaxed_in": "r²SCAN", "starting_structure": "a guess, made by putting other elements into a known structure and scaling its cell"}, "values": {"sites": {"Ti": {"Vzz_1e21_V_per_m2": -3.98, "asymmetry": 0.55, "isotope": "49Ti", "quadrupole_coupling_size_MHz": 23.8, "highest_NQR_line_MHz": 4.94}, "Pt1": {"Vzz_1e21_V_per_m2": -15.8, "asymmetry": 0.05, "Vzz_axis": "at 42° to its shortest bond (to Si)"}, "Pt2": {"Vzz_1e21_V_per_m2": 10.2, "asymmetry": 0.23, "Vzz_axis": "along c"}, "Si1": {"Vzz_1e21_V_per_m2": 3.05, "asymmetry": 0.12}, "Si2": {"Vzz_1e21_V_per_m2": 0.81, "asymmetry": 0.51}}}, "ground_state": {"method": "r²SCAN", "program": "dft", "energy_above_hull_meV_per_atom": 149, "magnetic_order": "none"}, "notes_on_the_results": {"notes": ["By Löwdin's projections in the DFT code, Pt1's d orbitals hold 8.92 electrons, and dxy + dx²−y² − (dxz + dyz)/2 − dz² is +0.08, with z along the axis of Vzz; Pt2's d orbitals hold 8.94 electrons, and dxy + dx²−y² − (dxz + dyz)/2 − dz² is −0.08, with z along the axis of Vzz. These counts move charge from anions to cations, so they compare only between sites with like neighbours, and to about 0.03 electron. A positive imbalance makes Vzz more positive, but uneven p orbitals, which aren't counted, often outweigh it.", "The gradient at Pt1 and Pt2 is what is left of large parts that cancel.", "At Ti, Si1 and Si2, a coarser mesh of k-points may change the gradient by up to a quarter, or by 0.04 × 10²¹ V/m² where it is small.", "We haven't compared a gradient at Pt1 and Pt2 with measurement, so the known error doesn't cover it."]}, "run_times": {"this_property": ["r²SCAN single point with electric field gradients (18 atoms, 756 k-points): 3.8 min on 4 vCPUs (Intel Xeon).", "r²SCAN single point with electric field gradients on a coarser k-mesh as a check (18 atoms, 320 k-points): 93 s on 4 vCPUs (Intel Xeon).", "r²SCAN single point (18 atoms, 320 k-points): 24 s on 16 vCPUs (AMD EPYC).", "Together these used 28 vCPU-minutes."]}}